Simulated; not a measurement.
{"formula": "CuInZrSe3", "space_group": "Cmcm", "property": "self-trapping of a carrier as a small polaron", "of": {"carrier": "hole"}, "method": {"name": "r²SCAN supercell at one k-point, searched from several distortions in PBEsol, with the carrier's self-interaction avoided by taking its energy from an orbital of the distorted, neutral cell and its forces from a run with a twentieth of it", "program": "VASP 6.6.1, with our DFT code for the permittivities", "known_error": "In 34 cases in oxides and halides, of which only three were free holes, it agreed with measurement on whether a carrier traps itself."}, "notes": ["A starting distortion around a single atom was calculated for Se, Cu and In, and for no other element.", "Only a few of the crystal's bonds and sites were distorted, so a trap elsewhere isn't ruled out.", "The remaining notes are on the crystal's structure and ground state.", "r²SCAN puts Cu's and Ag's filled d levels too high, so such a compound's gap is typically 0.6 to 1.1 eV too narrow, and can close."], "structure": {"cell": {"a": 3.845, "b": 14.425, "c": 10.137}, "sites": [["Cu", "4c", 0, 0.4647, 0.25], ["In", "4c", 0, 0.749, 0.25], ["Zr", "4a", 0, 0, 0], ["Se", "4c", 0, 0.0691, 0.25], ["Se", "8f", 0, 0.3716, 0.0532]], "relaxed_in": "r²SCAN", "starting_structure": "a calculated one from the Alexandria database"}, "values": {"trapping_energy_eV": 0.0}, "ground_state": {"method": "r²SCAN", "program": "our DFT code", "energy_above_hull_meV_per_atom": 51, "magnetic_order": "none"}, "notes_on_the_results": {"notes": ["The supercell has 60 atoms, and its images lie 10.1 Å apart. In that cell, at one mean-value k-point, away from Γ, VASP relaxed six starting distortions with PBEsol, in which none bound the hole, and then the likeliest of them with r²SCAN. In r²SCAN, at that k-point, the undistorted cell's highest filled orbital is 57% on Se, 17% on Cu, 14% on In and 12% on Zr, counting only what lies within spheres about the atoms.", "No self-trapped hole was found. From the likeliest starting structure it spread too far to count as localised in both functionals, even when the forces that it exerts on the atoms were artificially increased. So the trapping energy is given as 0. A large polaron, wider than the cell, isn't ruled out."]}, "run_times": {"this_property": ["Our DFT code, r²SCAN single point, 2 runs (12 atoms): 12 s (48 k-points) and 21 s (144 k-points) on 4 vCPUs (AMD EPYC).", "Our DFT code, r²SCAN DFPT permittivity and Born charges with their ground state (12 atoms, 48 k-points): 4.4 min on 16 vCPUs (AMD EPYC).", "Our DFT code, r²SCAN DFPT Γ-point phonons with their ground state (12 atoms, 48 k-points): 22 min on 16 vCPUs (AMD EPYC)."]}}